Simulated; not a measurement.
{"formula": "C8H7CoNO5", "space_group": "P-1", "property": "relaxed structure and formation energy", "method": {"name": "r²SCAN+rVV10", "program": "dft", "known_error": "On molecular and organic crystals with hydrogen in our tests, none with a Hubbard U, it put 14 formation energies 0.1 eV per atom below their measured enthalpies, and made volumes 5% too small, on average. Its competing phases and elements may have used one too. Put on one zero, their energies agreed within 0.13 meV per atom in nine of ten, but about one magnetic run in fifty ended in another state."}, "notes": ["The hull is built from a list of measured and predicted phases of these elements, in the same method. Most of those were relaxed by a learned potential and then loosely by DFT, which in a few left the potential's cell as it was.", "In our tests the cohesive energies of 22 transition metals missed by 0.4 eV per atom on average, and a compound carries its elements' errors in proportion.", "The formation energy leaves out zero-point energy, which matters with so much hydrogen, and in our tests those of compounds rich in N–H bonds lay 0.06 to 0.19 eV per atom below their measured enthalpies.", "An organic compound can lie far above the hull and still keep, since its bonds change only over high barriers.", "The groups are judged by their atoms' distances, and leave out bonds to metals.", "A label such as H1 counts that element's sites, in the structure's order.", "The formation energy is relative to N₂ molecules, H₂ molecules, ferromagnetic fcc Co (lower in r²SCAN+rVV10 than its usual form), graphite and O₂ molecules.", "Our list of phases has no other structure of this formula, so none was compared.", "Without a U, the gap in r²SCAN+rVV10 of a compound with moments on an open d shell can be several times too narrow.", "r²SCAN+rVV10 can choose the wrong magnetic order, or give one to a crystal that really has none."], "values": {"formation_energy_eV_per_atom": -0.554, "energy_above_hull_meV_per_atom": 143, "cohesive_energy_eV_per_atom": 5.19, "band_gap_eV": 1.85, "gap_is_direct": true, "least_direct_gap_eV": 1.85, "density_g_per_cm3": 2.11, "volume_Å3_per_atom": 9.16, "magnetic_order": "antiferromagnetic", "kind_of_order_is_decided_in_this_method": true, "net_moment_μB_per_formula_unit": 0.0, "covalent_groups_of_non_metals_per_formula_unit": {"C8H5NO4": 1, "H2O": 1}, "dimensions_of_bonding": 2, "is_polar": false, "nearest_neighbours_Å": {"H–O": 0.98, "N–H": 1.02, "H–C": 1.08, "C–O": 1.26, "C–C": 1.39, "Co–O": 1.99}, "neighbours": {"N": "2 H at 1.02 Å (108° apart), 1 C at 1.41 Å and 1 Co at 2.16 Å (C–N–Co 117°)", "H1": "1 N at 1.02 Å, facing 1 O at 1.91 Å (N–H···O 162°)", "H2": "1 N at 1.02 Å, facing 1 O at 2.70 Å (N–H···O 147°)", "H3, H6 and H7": "1 C at 1.08 Å", "H4 and H5": "1 O at 0.98 Å, facing 1 O at 1.76 to 1.88 Å (O–H···O 150 to 173°)", "Co": "5 O at 1.99 to 2.19 Å and 1 N at 2.16 Å [CoO₅N octahedron, angles 62 to 111°]", "C1 and C3": "2 O at 1.26 to 1.28 Å (119 to 124° apart) and 1 C at 1.48 to 1.49 Å", "C2, C7 and C8": "1 H at 1.08 Å and 2 C at 1.39 to 1.40 Å (C–C–C 120°)", "C4 and C6": "3 C at 1.39 to 1.49 Å", "C5": "2 C at 1.39 and 1.40 Å and 1 N at 1.41 Å", "O1, O2, O4 and O5": "1 C at 1.26 to 1.28 Å and 1 Co at 1.99 to 2.19 Å (C–O–Co 87 to 133°)", "O3": "2 H at 0.98 Å (108° apart) and 1 Co at 2.14 Å"}, "lowest_mixture_of_other_formulas": [{"formula": "C", "share_of_atoms": 0.326}, {"formula": "(NH4)4(CO3)(HCO3)2·H2O", "space_group": "Fmm2", "share_of_atoms": 0.28, "formation_energy_eV_per_atom": -0.915, "structure_is_from": "the Materials Project"}, {"formula": "NH4HCO3", "space_group": "Pccn", "share_of_atoms": 0.151, "formation_energy_eV_per_atom": -0.965, "structure_is_from": "the Materials Project"}, {"formula": "H2O", "space_group": "R-3", "share_of_atoms": 0.136, "formation_energy_eV_per_atom": -1.067, "structure_is_from": "the Materials Project"}, {"formula": "Co3O4", "space_group": "Fd-3m", "share_of_atoms": 0.106, "formation_energy_eV_per_atom": -1.409, "structure_is_from": "the Materials Project"}], "energy_above_that_mixture_meV_per_atom": 143}, "measured": ["Measured at an unlisted temperature: a = 6.477 Å, b = 7.130 Å, c = 9.826 Å, α = 108.89°, β = 93.97° and γ = 98.82° (Inorganic Chemistry, 2002; COD 4318080). The relaxed volume is 4.2% smaller. In the measured cell, the relaxed fractional coordinates put every atom but H within 0.09 Å of its measured place, and every H within 0.27 Å. A measured place of H is often rough, above all where it was found with X-rays, which hardly see H and put it too near the atom that it is bonded to.", "Measured: volume 9.56 Å³/atom (293 K, diffraction)."], "structure": {"cell": {"a": 6.412, "b": 6.974, "c": 9.641, "alpha": 107.5, "beta": 94.97, "gamma": 98.2}, "sites": [["N", "2i", 0.1369, 0.2596, 0.2061], ["H", "2i", 0.0342, 0.2132, 0.11], ["H", "2i", 0.0807, 0.37, 0.2808], ["H", "2i", 0.0839, 0.4875, 0.8789], ["H", "2i", 0.1853, 0.8587, 0.5559], ["H", "2i", 0.3366, 0.9765, 0.705], ["H", "2i", 0.3087, 0.1198, 0.9626], ["H", "2i", 0.4233, 0.5585, 0.3951], ["Co", "2i", 0.1072, 0.0125, 0.2982], ["C", "2i", 0.1679, 0.2884, 0.6094], ["C", "2i", 0.2433, 0.5403, 0.8616], ["C", "2i", 0.2871, 0.8117, 0.1014], ["C", "2i", 0.3151, 0.4483, 0.73], ["C", "2i", 0.3428, 0.3328, 0.1813], ["C", "2i", 0.3773, 0.6984, 0.9712], ["C", "2i", 0.4141, 0.2412, 0.0485], ["C", "2i", 0.478, 0.4874, 0.2918], ["O", "2i", 0.0233, 0.762, 0.3691], ["O", "2i", 0.0889, 0.8181, 0.0848], ["O", "2i", 0.1938, 0.8973, 0.6626], ["O", "2i", 0.24, 0.2141, 0.4913], ["O", "2i", 0.3967, 0.9081, 0.2245]], "relaxed_in": "r²SCAN+rVV10", "before_relaxation": {"source": "a measured one from the Crystallography Open Database", "space_group": "P-1", "cell": {"a": 6.477, "b": 7.13, "c": 9.826, "alpha": 108.89, "beta": 93.97, "gamma": 98.82}, "sites": [["N", "2i", 0.1449, 0.2607, 0.2093], ["H", "2i", 0.061, 0.227, 0.127], ["H", "2i", 0.098, 0.358, 0.273], ["H", "2i", 0.103, 0.492, 0.874], ["H", "2i", 0.198, 0.871, 0.584], ["H", "2i", 0.316, 0.971, 0.705], ["H", "2i", 0.337, 0.139, 0.981], ["H", "2i", 0.438, 0.55, 0.384], ["Co", "2i", 0.1047, 0.0137, 0.2967], ["C", "2i", 0.1669, 0.2845, 0.6068], ["C", "2i", 0.2378, 0.5374, 0.8574], ["C", "2i", 0.2799, 0.81, 0.0975], ["C", "2i", 0.3116, 0.4456, 0.7277], ["C", "2i", 0.3512, 0.3352, 0.185], ["C", "2i", 0.3697, 0.6947, 0.9665], ["C", "2i", 0.4236, 0.2434, 0.0536], ["C", "2i", 0.4828, 0.4895, 0.2941], ["O", "2i", 0.0214, 0.7695, 0.372], ["O", "2i", 0.0844, 0.8148, 0.0834], ["O", "2i", 0.1977, 0.9052, 0.6669], ["O", "2i", 0.2405, 0.2147, 0.4897], ["O", "2i", 0.3914, 0.9076, 0.2163]]}}, "notes_on_the_results": {"notes": ["DFT reaches this structure both by itself and after a learned potential has taken the relaxation's first steps. No distortion of lower symmetry was looked for, except any that an order of spins or orbitals brings, so the crystal may be unstable against one.", "The strongest bonds, judged by their lengths, form layers, and the shortest contact between those is H–O at 1.76 Å. Between atoms other than H it is O–O at 2.74 Å.", "The band gap is direct, at the zone-boundary point k = (0, 0.5, −0.5). Here k is in the reciprocal axes of the conventional cell."]}, "run_times": {"relaxation_and_ground_state": ["The learned potential PET-OMat, first guess at the structure, which DFT may not use (44 atoms): 22 s on 4 vCPUs (AMD EPYC).", "r²SCAN+rVV10 single point, 25 runs: from 6 s (44 atoms, 18 k-points, light settings) to 21 s (88 atoms, 9 k-points, spin-polarised, light settings) on 16 vCPUs, summing to 6.2 min.", "r²SCAN+rVV10 relaxation, 5 runs (44 atoms, spin-polarised): from 20 s (24 k-points, 2 steps) to 2.1 min (120 k-points, 3 steps) on 16 vCPUs (AMD EPYC), summing to 4.5 min.", "r²SCAN+rVV10 single point with band energies, 2 runs (44 atoms, 120 k-points, spin-polarised): 1.9 min (bands at 39 k-points) and 4.0 min (bands at 106 k-points) on 16 vCPUs.", "Together these used 4.4 vCPU-hours."]}}